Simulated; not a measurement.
{"formula": "Zr3FeIr2Ga2Al", "space_group": "Cm", "property": "Mössbauer parameters", "of": {"nucleus": "193Ir"}, "method": {"name": "r²SCAN", "program": "dft", "known_error": "These runs use the DFT code's usual PAW data, as the ground state did."}, "notes": ["The hyperfine field rests on the calculated magnetic order, leaves out its orbital and dipolar parts, which can be as large, and isn't given as a value. It has hardly been tested at this nucleus, and may be several times off.", "Spin–orbit coupling is left out, which can move the gradients at and beside Ir. In our tests it moved some heavy elements' by next to nothing, and Bi's in Bi₂Se₃ by over half.", "The gradients are those of the magnetic state, whose order, uneven filling of the orbitals or slight distortion can give a site a gradient or an asymmetry that the structure's symmetry forbids.", "The remaining notes are on the crystal's structure and ground state.", "r²SCAN puts the magnetic metals Cr, Fe and Co too low in energy beside many of their compounds, so one that has been made can seem unstable, most of all where that element is among its competing phases.", "r²SCAN can give a metal moments that are too large, or that the real one lacks, and can choose the wrong order."], "caution": "The crystal's structure or ground state is in some doubt; see the notes after the results.", "structure": {"cell": {"a": 14.712, "b": 6.42, "c": 7.384, "beta": 119.92}, "sites": [["Zr", "4b", 0, 0.2471, 0], ["Zr", "4b", 0.1177, 0.2528, 0.6129], ["Zr", "4b", 0.3065, 0.2512, 0.2259], ["Fe", "4b", 0.3078, 0.2936, 0.6126], ["Ir", "2a", 0.14, 0, 0.9434], ["Ir", "2a", 0.4717, 0, 0.2826], ["Ir", "2a", 0.6362, 0, 0.94], ["Ir", "2a", 0.9756, 0, 0.2856], ["Ga", "2a", 0.1776, 0, 0.3503], ["Ga", "2a", 0.3088, 0, 0.8759], ["Ga", "2a", 0.6653, 0, 0.3279], ["Ga", "2a", 0.808, 0, 0.8976], ["Al", "2a", 0.4383, 0, 0.6128], ["Al", "2a", 0.9505, 0, 0.6134]], "relaxed_in": "r²SCAN", "starting_structure": "a calculated one from the Open Quantum Materials Database"}, "values": {"sites": {"Ir1": {"isomer_shift_mm_per_s": 1.29, "quadrupole_splitting_mm_per_s": 5.27, "Vzz_1e21_V_per_m2": 34.0, "asymmetry": 0.21, "Vzz_axis": "along b", "contact_hyperfine_field_T": null}, "Ir2": {"isomer_shift_mm_per_s": 1.27, "quadrupole_splitting_mm_per_s": 5.36, "Vzz_1e21_V_per_m2": 34.6, "asymmetry": 0.17, "Vzz_axis": "along b", "contact_hyperfine_field_T": null}, "Ir3": {"isomer_shift_mm_per_s": 1.28, "quadrupole_splitting_mm_per_s": 5.6, "Vzz_1e21_V_per_m2": 36.2, "asymmetry": 0.15, "Vzz_axis": "along b", "contact_hyperfine_field_T": null}, "Ir4": {"isomer_shift_mm_per_s": 1.31, "quadrupole_splitting_mm_per_s": 5.54, "Vzz_1e21_V_per_m2": 35.6, "asymmetry": 0.22, "Vzz_axis": "along b", "contact_hyperfine_field_T": null}}, "mean_isomer_shift_mm_per_s": 1.28}, "ground_state": {"method": "r²SCAN", "program": "dft", "energy_above_hull_meV_per_atom": 55, "magnetic_order": "ferromagnetic", "kind_of_order_is_decided_in_this_method": false}, "notes_on_the_results": {"notes": ["The parameters are for atoms at rest. Velocities are for the γ ray of 73 keV. The splitting has the sign of eQVzz, for the ground level's tabulated quadrupole moment Q of +751 mb (Stone, IAEA, INDC(NDS)-0833, 2021). A site's number counts its element's sites in the structure's order.", "At Ir1 the calculation gives a contact hyperfine field of −7.9 T, counted as positive along the crystal's net spin moment.", "At Ir2 the calculation gives a contact hyperfine field of −7.5 T, counted as positive along the crystal's net spin moment.", "At Ir3 the calculation gives a contact hyperfine field of −11.5 T, counted as positive along the crystal's net spin moment.", "At Ir4 the calculation gives a contact hyperfine field of −11.5 T, counted as positive along the crystal's net spin moment.", "By Löwdin's projections in the DFT code, Ir2's d orbitals hold 7.98 electrons, and dxy + dx²−y² − (dxz + dyz)/2 − dz² is +0.10, with z along the axis of Vzz; Ir3's d orbitals hold 7.98 electrons, and dxy + dx²−y² − (dxz + dyz)/2 − dz² is +0.10, with z along the axis of Vzz; Ir4's d orbitals hold 7.99 electrons, and dxy + dx²−y² − (dxz + dyz)/2 − dz² is +0.10, with z along the axis of Vzz. These counts move charge from anions to cations, so they compare only between sites with like neighbours, and to about 0.03 electron. A positive imbalance makes Vzz more positive, but uneven p orbitals, which aren't counted, often outweigh it.", "The isomer shift is against Ir metal, from the density at the nucleus by a straight line that is fitted to the measured shifts of 7 sites. So few sites make the known error itself unsure, and five of them are complex ions, which we calculated in salts of our own choice.", "The remaining notes are on the crystal's structure and ground state.", "The crystal's relaxation began in space group Amm2 with 9 atoms in the primitive cell, and didn't keep that symmetry.", "The magnetic order is undecided, since an order that lay near or below parallel spins in rougher runs has no final run on this structure."]}, "run_times": {"this_property": ["r²SCAN single point with electric field gradients (36 atoms, 196 k-points, spin-polarised): 7.0 min on 60 vCPUs (Intel Xeon).", "r²SCAN single point with electric field gradients on a coarser k-mesh as a check (36 atoms, 100 k-points, spin-polarised): 6.6 min on 16 vCPUs (Intel Xeon).", "r²SCAN single point (36 atoms, 192 k-points, spin-polarised): 27 min on 16 vCPUs (AMD EPYC).", "Together these used 16 vCPU-hours."]}}